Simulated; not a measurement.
{"formula": "GdSiBO5", "space_group": "P3_1", "property": "Mössbauer parameters", "of": {"nucleus": "155Gd"}, "method": {"name": "r²SCAN", "program": "dft", "known_error": "In our tests its isomer shifts missed 17 measured ones by 0.02 mm/s on average, of a range of 0.7."}, "notes": ["The parameters are for atoms at rest. Velocities are for the γ ray of 86.5 keV. The coupling is eQVzz, for the ground level's tabulated quadrupole moment Q of +1270 mb (Stone, IAEA, INDC(NDS)-0833, 2021).", "The isomer shift is against a source in SmPd₃, from the density at the nucleus by a straight line that is fitted to the measured shifts of 17 sites. Thirteen of those sites are in closely related silicides, and none is in an oxide. In our tests on three metals, Vzz was 0.4 to 1.6 times the measured one.", "Spin–orbit coupling is left out, which can move the gradients at and beside Gd. In our tests it moved some heavy elements' by next to nothing, and Bi's in Bi₂Se₃ by over half.", "The gradients are those of the magnetic state, whose order, uneven filling of the orbitals or slight distortion can give a site a gradient or an asymmetry that the structure's symmetry forbids.", "The remaining notes are on the crystal's structure and ground state.", "The gap in r²SCAN is typically 20 to 30% too narrow, by our tests.", "r²SCAN can choose the wrong magnetic order, or give one to a crystal that really has none."], "caution": "The crystal's structure or ground state is in some doubt; see the notes after the results.", "values": {"sites": {"Gd": {"isomer_shift_mm_per_s": 0.62, "quadrupole_coupling_mm_per_s": -9.43, "Vzz_1e21_V_per_m2": -21.4, "asymmetry": 0.61, "Vzz_axis": "at 16° to its shortest bond (to O)"}}}, "structure": {"cell": {"a": 6.729, "c": 6.564}, "sites": [["Gd", "3a", 0.0008, 0.4196, 0], ["Si", "3a", 0.0014, 0.4234, 0.4976], ["B", "3a", 0.1177, 0.1003, 0.3653], ["O", "3a", 0.0725, 0.015, 0.5708], ["O", "3a", 0.141, 0.3348, 0.3488], ["O", "3a", 0.1493, 0.6102, 0.668], ["O", "3a", 0.3561, 0.1588, 0.3082], ["O", "3a", 0.5214, 0.3842, 0.6645]], "relaxed_in": "r²SCAN", "starting_structure": "a calculated one from the Open Quantum Materials Database"}, "ground_state": {"method": "r²SCAN", "program": "dft", "energy_above_hull_meV_per_atom": 1, "magnetic_order": "ferromagnetic", "kind_of_order_is_decided_in_this_method": false}, "notes_on_the_results": {"notes": ["No hyperfine field is given, since in our tests at Eu and Gd its contact part was 3 to 8 times the whole measured field.", "The remaining notes are on the crystal's structure and ground state.", "Learned potentials relaxed some other structures of this formula and put them higher, and DFT didn't calculate them, so one may still be lower.", "The magnetic order is undecided, since the lowest states are too close to rank with confidence."]}, "run_times": {"this_property": ["r²SCAN single point with electric field gradients (24 atoms, 180 k-points, spin-polarised): 73 s on 16 vCPUs (Intel Xeon)."]}}